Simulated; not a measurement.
{"property": "capture of carriers at a defect's level", "host": "Hf₀.₅Zr₀.₅O₂ in hafnia's polar orthorhombic form, with Hf and Zr in alternate (001) planes", "formula": "HfZrO4", "space_group": "Pc", "defect": "La on a site of Zr next to Ti on a site of Hf", "symbol": "La_Zr–Ti_Hf", "level": "(+1/0)", "series": ["Capture at the levels of La_Zr–Ti_Hf in Hf₀.₅Zr₀.₅O₂ in hafnia's polar orthorhombic form, with Hf and Zr in alternate (001) planes", "Capture at the (+1/0) level of La_Zr in Hf₀.₅Zr₀.₅O₂ in hafnia's polar orthorhombic form, with Hf and Zr in alternate (001) planes, alone and with a neighbouring defect", "Capture at the (+1/0) level of Ti_Hf in Hf₀.₅Zr₀.₅O₂ in hafnia's polar orthorhombic form, with Hf and Zr in alternate (001) planes, alone and with a neighbouring defect"], "method": "Every value is calculated by DFT, and not measured, in our plane-wave PAW DFT code. Each is under its method's name: the screened hybrid HSE06; DD-r²SCAN, which is r²SCAN with a share of 1/ε∞ = 0.205 of unscreened exact exchange; the middle-range hybrid HISS; or plain r²SCAN, whose gap is too narrow. The cell has 144 sites, on r²SCAN's lattice, with one mean-value k-point and smooth cutoffs centred on 510 eV (HSE06 and HISS) and 540 eV (DD-r²SCAN and r²SCAN). Each charge's start came from a search of many sites, shapes and spins in r²SCAN and HSE06, on an earlier build. HSE06 relaxed those starts. To find two states that a downhill path joins, one charge's structure is then given the other charge and relaxed. Each method relaxed both states at those spins, and followed each along the line through the minima, with closed shells kept unpolarised. Lower electronic states were searched for at both minima's structures, and not at the other points. The points take a looser SCF tolerance than the default, which moved a test's energy by under 0.2 meV. Where the carrier leaves its orbital on the defect, the difference of the two curves is extended as a straight line. Levels have Kumagai and Oba's correction (Phys. Rev. B 89, 195205), and count from that method's own band edges. The ions beyond the cell are added, as a second vibration that a point charge displaces, to the relaxation energies, Huang–Rhys factors, light, barriers and cross-sections. Cross-sections follow Alkauskas, Yan and Van de Walle (Phys. Rev. B 90, 075202), on each method's anharmonic curves. All take HSE06's electron–phonon coupling with the bands within 26 meV of the edge, uncorrected for the cell's charge, and a point charge's Sommerfeld factor at HSE06's harmonic mean mass. That analysis is by our own code. There is no spin–orbit coupling, dispersion term, vibrational entropy or narrowing of the gap by vibrations.", "lab_check": {"result": "This kind missed most of the marks that were set before it was compared with measurements. Only its levels passed. The figures are HSE06's, mostly for Si, Ge and GaN, and no gate oxide or silicon nitride was checked.", "levels": "Passed in HSE06 and DD-r²SCAN, and missed in the other two. 55 of 57 were found, and missed by 0.13 eV on average (10% of the gap), and by up to 0.67. DD-r²SCAN's missed by 0.13, HISS's by 0.18 and r²SCAN's by 0.28. Differences within a host missed by 0.14 eV, which is 90% of their mean size, though those over 0.2 eV had the right sign in 93% of pairs. The only three in oxides (Ga₂O₃ and ZnO) were all about 0.4 eV too shallow (34 to 71% of their depth). HSE06's gaps of GaN and AlN are 8% too narrow, and the other hybrids' 5 to 16% too wide. Oxides' gaps may be further off.", "relaxation_energies": "Missed. 20 were too large by 0.17 eV on average (53% of the measured mean), as an offset and not a factor, and the other hybrids' were larger still. In GaN about 0.07 eV of that comes from how the measured ones are defined. Changes within a host were good to 28%, and those over 0.1 eV had the right sign in 96% of pairs. Ten phonon energies were 37% too low, largely as they leave out the ions beyond the cell.", "light": "Missed. All 16 energies were too low, by 0.45 eV on average (17%; DD-r²SCAN's missed by 12% and HISS's by 11%) and by up to 1.3 in ZnO, though changes over 0.2 eV within a host all had the right sign. Ten widths in GaN were within 11% on average, but their order was unreliable.", "cross_sections": "Missed badly. 30 of 44 got a value. The 16 that release under three times their relaxation energy were off by a median factor of 10, and by up to 10⁵. The other 14 were off by a median factor of about 6,000, and by up to 10¹⁰ or more, nearly all too low, as were all 7 at attractive centres.", "barriers": "Missed. The cross-sections' own had a value for only 11, which missed by 0.02 eV on average, or as much as their size. Of the 16 classical barriers on the curves, 8 were under 0.1 eV, and the rest were 0.12 to 2.3 eV. So a high barrier or a small cross-section here doesn't show that the real capture is slow."}, "known_error": "A random sample, of 69 levels of 25 defects, was repeated in HSE06 in a cell about twice as large, at one k-point. In gaps over 2 eV the levels moved by 0.3% of the gap on average, the relaxation energies by 1.5% of their mean and the barriers by 5% of theirs. In narrower gaps those were 1.3%, 7% and 27%, the last mostly in a few cases. Cross-sections typically moved under twofold, but at worst by over 10⁵ (in Ge). By the later, fuller set of those repeats, about one in nine distances between the minima, and one in seven Huang–Rhys factors, moved by 10% or more. Searching 26 crossings in all coordinates changed their barriers by about 20% of their mean, and lowered 5 by over 0.1 eV. In a small cell, VASP's HSE06 repeated 172 sums of the two relaxation energies to 0.3% of their mean in the wider gaps, and to 0.5% in the narrower. In one more it ended in another electronic state, and was 55% higher. A barrier that rests on an extended curve is rough. Searching 61 defects again, with three times the random moves, found a lower state at 7 of their 183 stable charges (4%).", "definitions": "Q is the mass-weighted distance along the straight line from the higher charge's minimum (x = 0) to the lower's (x = 1). A charge's relaxation energy is its energy at the other's structure above its own minimum. Its phonon energy is from the cell's curvature along Q about that minimum, and its Huang–Rhys factor counts the phonons in its relaxation. A barrier on the curves is the least classical energy at which the two states meet, with the carrier at its band's edge. Tunnelling or a crossing off the line can make a real activation energy far lower, and a repulsive centre's field adds to it. Marcus's is (released − λ)²/4λ, for the mean relaxation energy λ, where the two are within twofold. A capture is inverted if it releases more than the final charge's relaxation energy. Light's energies are vertical ones, between the level and that band's edge. They're given where they lie in the gap and both charges keep the carrier on the defect, and don't show that it glows. A width is at half height, for a Gaussian. It takes one vibration along the line for all those in the cell, and so is narrower than they would give wherever soft and stiff ones both take part. A cross-section is for direct capture by many phonons alone, into one final structure, and is the coefficient over √(3kT/m), with the density-of-states mass. It leaves out capture through excited or hydrogen-like states, other vibrations, Auger capture and light, so a real one can be far larger. The carrier is taken to be in its band, though many oxides trap holes by themselves. A host's atom between the sites, with an empty site beside it, has sometimes just swung aside by about 1 Å, with its bonds whole. A small v is a vacancy.", "notes_with_values_in_HSE06_unless_they_name_another_method": ["In this host HSE06 traps a hole with no defect, about 0.35 eV from its band's edge. So a defect binds one only by as much as its level is deeper than that.", "Some of these results are doubtful; see the notes after them."], "band_gap_eV": {"HSE06": 5.62, "DD-r²SCAN": 6.33, "HISS": 6.49, "r²SCAN": 4.47}, "level_above_valence_band_eV": {"HSE06": 0.62, "DD-r²SCAN": 1.04, "HISS": 1.16, "r²SCAN": -0.05}, "distance_between_the_minima_u½Å": {"HSE06": 3.12, "DD-r²SCAN": 3.28, "HISS": 3.36, "r²SCAN": 2.67}, "longest_move_of_an_atom_Å": {"HSE06": 0.17, "DD-r²SCAN": 0.17, "HISS": 0.17, "r²SCAN": 0.14}, "part_of_each_relaxation_energy_from_ions_beyond_the_cell_eV": 0.29, "states": [{"charge": 1, "net_spin_μB": 2, "structure_in_HSE06": "One La lies on a 7-fold site of Zr, with 8 O at 2.31 to 2.80 Å. One Ti lies on a 7-fold site of Hf, with 7 O at 1.81 to 2.56 Å. Those two atoms are 3.74 Å apart.", "relaxation_is_a_rough_one_from_an_extended_curve_in": "HSE06, DD-r²SCAN and r²SCAN", "relaxation_energy_eV": {"HSE06": 1.1, "DD-r²SCAN": 1.23, "HISS": 1.38, "r²SCAN": 0.84}, "phonon_energy_meV": {"HSE06": 28, "DD-r²SCAN": 28, "HISS": 29, "r²SCAN": 23}, "Huang_Rhys_factor": {"HSE06": 33.0, "DD-r²SCAN": 37.0, "HISS": 42.0, "r²SCAN": 27.0}}, {"charge": 0, "net_spin_μB": 1, "structure_in_HSE06": "One La lies on a 7-fold site of Zr, with 8 O at 2.31 to 2.82 Å. One Ti lies on a 7-fold site of Hf, with 7 O at 1.82 to 2.60 Å. Those two atoms are 3.70 Å apart.", "relaxation_energy_eV": {"HSE06": 1.28, "DD-r²SCAN": 1.35, "HISS": 1.45, "r²SCAN": 0.99}, "phonon_energy_meV": {"HSE06": 30, "DD-r²SCAN": 30, "HISS": 31, "r²SCAN": 30}, "Huang_Rhys_factor": {"HSE06": 36.0, "DD-r²SCAN": 39.0, "HISS": 41.0, "r²SCAN": 27.0}}], "electron_capture": {"reaction": "La_Zr–Ti_Hf(+1) + e⁻ → La_Zr–Ti_Hf(0)", "centre": "attractive", "energy_released_eV": {"HSE06": 4.99, "DD-r²SCAN": 5.3, "HISS": 5.34, "r²SCAN": 4.52}, "barrier_rests_on_an_extended_curve_in": "HSE06, DD-r²SCAN, HISS and r²SCAN", "barrier_on_the_curves_eV": {"HSE06": "over 2.5", "DD-r²SCAN": "over 2.5", "HISS": "over 2.5", "r²SCAN": "over 2.5"}, "Marcus's_barrier_eV": {"HSE06": "over 2.5", "DD-r²SCAN": "over 2.5", "HISS": "over 2.5", "r²SCAN": "over 2.5"}, "emitted_light_eV": {"HSE06": 3.72, "DD-r²SCAN": 3.95, "HISS": 3.88, "r²SCAN": 3.53}, "its_width_at_0_K_eV": {"HSE06": 0.54, "DD-r²SCAN": 0.54, "HISS": 0.56, "r²SCAN": 0.49}, "doubts_on_the_cross_section": "In HSE06 the capture releases over three times its relaxation energy, where one vibration gives far too little, and other routes usually take over. An attractive centre often captures much faster through its hydrogen-like states.", "direct_multiphonon_cross_section_at_300_K_cm²": {"HSE06": "under 1e-24", "DD-r²SCAN": "under 1e-24", "HISS": "under 1e-24", "r²SCAN": "under 1e-24"}, "in_HSE06": {"coupling_eV_per_u½Å": 0.0043, "coupling_taken_at": "La_Zr–Ti_Hf(+1)", "Sommerfeld_factor_at_300_K": 9.2}}, "hole_capture": {"reaction": "La_Zr–Ti_Hf(0) + h⁺ → La_Zr–Ti_Hf(+1)", "centre": "neutral", "energy_released_eV": {"HSE06": 0.62, "DD-r²SCAN": 1.04, "HISS": 1.16, "r²SCAN": -0.05}, "barrier_rests_on_an_extended_curve_in": "HSE06, DD-r²SCAN and r²SCAN", "barrier_on_the_curves_eV": {"HSE06": 0.06, "DD-r²SCAN": 0.01, "HISS": 0.01}, "Marcus's_barrier_eV": {"HSE06": 0.07, "DD-r²SCAN": 0.01, "HISS": 0.01, "r²SCAN": 0.26}, "absorbed_light_that_frees_the_carrier_eV": {"HSE06": 1.9, "DD-r²SCAN": 2.38, "HISS": 2.61, "r²SCAN": 0.94}, "doubts_on_the_cross_section": "A value over 1.7e-14 cm² passes what s-wave scattering allows at 300 K, so it only shows that the capture is very fast.", "direct_multiphonon_cross_section_at_300_K_cm²": {"HSE06": 2.9e-15, "DD-r²SCAN": 2e-14, "HISS": 1.9e-14, "r²SCAN": 1.1e-18}, "its_range_among_the_hybrids_in_decades": 0.8, "in_HSE06": {"coupling_eV_per_u½Å": 0.029, "coupling_taken_at": "La_Zr–Ti_Hf(+1)", "Sommerfeld_factor_at_300_K": 1.0, "coefficient_at_300_K_cm³_per_s": 2.1e-08, "cross_section_cm²": {"150 K": 2.3e-15, "450 K": 3.3e-15}, "its_activation_energy_near_300_K_eV": 0.01}}, "agreement_between_methods": {"the_level_lies": {"in the gap's lower half": "HSE06, DD-r²SCAN and HISS", "outside the gap": "r²SCAN"}, "the_lower_barrier_on_the_curves_is": {"the hole's": "HSE06, DD-r²SCAN, HISS and r²SCAN"}, "the_electron's_capture_is": {"inverted": "HSE06, DD-r²SCAN, HISS and r²SCAN"}, "the_hole's_capture_is": {"not inverted": "HSE06, DD-r²SCAN, HISS and r²SCAN"}, "range_of_λ_among_the_hybrids_as_percent_of_its_mean": 18}, "atoms_in_HSE06": {"orbital_that_takes_the_carrier": "By Löwdin's projections at x = 0.5 and one k-point, which can make like atoms differ, it has 67% on O7 (mostly p) and 6% on O1 (mostly p), and 3% on the half of the atoms that is furthest from the defect.", "bonds_and_near_distances_that_change_most_Å_from_+1_to_0": ["O7–Ti1 2.321 → 2.146", "Zr1–O7 2.245 → 2.092", "O14–Hf1 2.140 → 2.269", "O7–Hf1 2.159 → 2.049", "Zr1–O13 2.183 → 2.293", "O4–Ti1 1.966 → 2.061"], "columns": "atom | place at x = 0, in Å from the defect's middle | move to x = 1, in Å | moments at x = 0 and 1, in μB | Bader charges likewise", "nearest_atoms": ["La1 | 0.00 1.30 1.34 | -0.01 0.01 0.00 | 0.03 0.03 | 2.21 2.21", "Ti1 | 0.00 -1.30 -1.34 | 0.10 0.10 -0.03 | -0.02 -0.01 | 2.41 2.41", "O1 | -0.61 0.32 -1.90 | -0.07 0.04 0.01 | 0.07 0.01 | -1.24 -1.26", "O2 | 0.82 -0.72 0.31 | -0.01 0.02 0.03 | 0.41 0.38 | -1.07 -1.09", "O3 | 1.15 -2.45 -2.40 | 0.01 -0.05 0.01 | 0.01 0.01 | -1.34 -1.34", "O4 | -1.15 -2.25 -0.06 | 0.03 0.01 -0.01 | 0.00 0.00 | -1.33 -1.34", "O5 | -1.43 -2.20 -2.50 | 0.03 0.03 -0.01 | 0.00 0.00 | -1.35 -1.36", "O6 | 1.33 2.62 2.69 | 0.01 0.00 -0.01 | 0.00 0.00 | -1.37 -1.38", "O7 | 1.87 -0.09 -2.00 | -0.01 -0.06 -0.01 | 0.78 0.00 | -0.83 -1.34", "O8 | -2.01 0.38 0.51 | -0.02 0.02 0.01 | 0.00 0.00 | -1.35 -1.35", "O9 | -0.80 0.41 3.38 | 0.00 0.01 0.01 | 0.00 0.00 | -1.36 -1.37", "O10 | 1.55 2.63 0.01 | -0.01 -0.03 -0.03 | 0.00 0.00 | -1.38 -1.38", "O11 | -1.27 2.91 0.00 | -0.01 0.01 0.00 | 0.00 0.00 | -1.39 -1.39", "O12 | -1.43 2.86 2.66 | 0.00 0.01 0.00 | 0.01 0.01 | -1.37 -1.37", "Zr1 | 2.51 -1.21 -3.83 | -0.03 0.06 0.10 | 0.00 0.00 | 2.73 2.74", "Hf1 | 2.89 1.64 -1.21 | -0.07 -0.14 -0.05 | 0.01 0.00 | 2.77 2.77", "O13 | 4.07 -2.19 -5.01 | 0.01 0.00 0.01 | 0.00 0.00 | -1.38 -1.38", "O14 | 4.13 2.86 0.05 | -0.02 -0.02 0.00 | 0.00 0.00 | -1.38 -1.38", "O15 | 4.50 0.49 -1.95 | 0.04 -0.01 -0.01 | 0.03 0.00 | -1.37 -1.38"]}, "curves_in_HSE06": {"columns": "x | Q in u½Å | the cell's energy in eV above its own minimum, of La_Zr–Ti_Hf(+1) | of La_Zr–Ti_Hf(0). Brackets mark a point that the curve leaves out, as one charge's electrons are changing their state there or before it, and a dash one that wasn't obtained.", "points": ["-1.68 | -5.23 | 2.605 | –", "-1.24 | -3.86 | 1.403 | –", "-0.81 | -2.54 | 0.603 | (2.377)", "-0.40 | -1.25 | 0.145 | 1.891", "0.00 | 0.00 | 0.000 | 0.990", "0.25 | 0.78 | 0.056 | 0.567", "0.50 | 1.56 | 0.217 | 0.257", "0.75 | 2.34 | 0.469 | 0.066", "1.00 | 3.12 | (0.706) | 0.000", "1.37 | 4.27 | (0.839) | 0.149", "1.73 | 5.40 | (1.267) | 0.614", "2.09 | 6.52 | (2.030) | 1.417", "2.45 | 7.65 | – | 2.621"]}, "host_crystal": {"primitive_cell_Å": ["0.0000 5.0511 0.0000", "-0.0077 0.0000 5.0781", "5.2654 0.0000 -0.0080"], "supercell_matrix": [[-2, 1, -1], [1, -2, -1], [-1, -2, 1]], "nearest_image_Å": 12.5, "means_over_directions_in_r²SCAN": {"optical_permittivity": 4.88, "static_permittivity": 23.6, "mean_longitudinal_optical_phonon_meV": 83}, "masses_of_one_band_and_valley_in_HSE06": {"electron": {"density_of_states": 1.8, "harmonic_mean": 1.8}, "hole": {"density_of_states": 2.5, "harmonic_mean": 1.7}}}, "notes_on_the_results": {"notes_with_values_in_HSE06_unless_they_name_another_method": ["The search for starts, in HSE06 or r²SCAN, met a state well under its own lowest La_Zr–Ti_Hf(+1), at this charge or another, in which the host had rearranged further or another defect had formed. That state wasn't taken as a start.", "The search for starts, in HSE06 or r²SCAN, met a state well under its own lowest La_Zr–Ti_Hf(0), at this charge or another, in which the host had rearranged further or another defect had formed. That state wasn't taken as a start.", "In r²SCAN the level lies outside the gap, so one of the two charges would give up its carrier to a band.", "With no defect, this host traps two holes in HSE06 as an O–O bond, and this level is little deeper than that, if at all. "]}, "run_times": ["HSE06 relaxation and search for lower electronic states in our DFT code, 3 runs (144 atoms): 35 to 56 s each on one H100.", "HSE06 in our DFT code: both charges' relaxations, the points of both curves, and the searches for lower electronic states (144 atoms): 334 s on one H100.", "HSE06 relaxation of the perfect supercell, and band edges in the primitive cell, in our DFT code (144 atoms): 24 s on one H200.", "HSE06 electron–phonon couplings with the band edges in our DFT code (144 atoms): 111 s on one H100.", "DD-r²SCAN in our DFT code: both charges' relaxations, the points of both curves, and the searches for lower electronic states (144 atoms): 402 s on one H100.", "DD-r²SCAN relaxation of the perfect supercell, and band edges in the primitive cell, in our DFT code (144 atoms): 24 s on one H200.", "HISS in our DFT code: both charges' relaxations, the points of both curves, and the searches for lower electronic states (144 atoms): 467 s on one H100.", "HISS relaxation of the perfect supercell, and band edges in the primitive cell, in our DFT code (144 atoms): 34 s on one H200.", "r²SCAN in our DFT code: both charges' relaxations, the points of both curves, and the searches for lower electronic states (144 atoms): 1,483 s on 32 vCPUs (Intel Xeon 6975P-C).", "r²SCAN relaxation of the perfect supercell, and band edges in the primitive cell, in our DFT code (144 atoms): 17 s on 32 vCPUs (AMD EPYC)."]}